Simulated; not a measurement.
{"formula": "K5RhO4F2", "space_group": "Amm2", "property": "relaxed structure and formation energy", "method": {"name": "r²SCAN", "program": "dft", "known_error": "On oxides and halides in our tests, it missed measured formation enthalpies by 0.07 eV per atom and volumes by 1% on average. Its competing phases and elements may have used any of our builds. Put on one zero, their energies agreed within 0.13 meV per atom in nine of ten, but about one magnetic run in fifty ended in another state."}, "notes": ["A learned potential took the relaxation's first steps, and DFT finished it. No distortion of lower symmetry was looked for, except any that an order of spins or orbitals brings, so the crystal may be unstable against one.", "The hull is built from a list of measured and predicted phases of these elements, in the same method. Most of those were relaxed by a learned potential and then loosely by DFT, which in a few left the potential's cell as it was.", "In our tests the cohesive energies of 22 transition metals missed by 0.4 eV per atom on average, and a compound carries its elements' errors in proportion.", "A label such as K1 counts that element's sites, in the structure's order.", "The formation energy is relative to bcc K, fcc Rh, O₂ molecules and F₂ molecules.", "Our list of phases has no other structure of this formula, so none was compared.", "In our tests on compounds of Rh, Ir, Pd, Pt or Au with oxygen or a halogen, the gap in r²SCAN was typically 30 to 50% narrower than HSE06's, which may itself be too wide."], "values": {"formation_energy_eV_per_atom": -1.772, "energy_above_hull_meV_per_atom": 65, "cohesive_energy_eV_per_atom": 3.67, "band_gap_eV": 1.19, "gap_is_direct": false, "least_direct_gap_eV": 1.23, "density_g_per_cm3": 2.88, "volume_Å3_per_atom": 19.26, "magnetic_order": "none", "dimensions_of_bonding": 3, "is_polar": true, "nearest_neighbours_Å": {"Rh–O": 1.82, "K–O": 2.57, "K–F": 2.6}, "neighbours": {"K1": "2 O at 2.57 Å and 4 F (2 at 2.60 and 2 at 3.09 Å)", "K2": "2 F at 2.61 and 2.68 Å and 4 O (3 at 2.68 to 2.78 and 1 at 3.13 Å)", "Rh": "4 O (2 at 1.82 and 2 at 1.86 Å) [RhO₄ tetrahedron, angles 97 to 112°]", "O1": "1 Rh at 1.82 Å and 5 K (1 at 2.57, 2 at 2.78 and 2 at 3.13 Å)", "O2": "1 Rh at 1.86 Å and 4 K (2 at 2.68 and 2 at 2.75 Å)", "F": "6 K (5 at 2.60 to 2.68 and 1 at 3.09 Å)"}, "shortest_distances_of_other_pairs_Å": {"K–K": 3.36, "K–Rh": 3.46}, "lowest_mixture_of_other_formulas": [{"formula": "K3RhO4", "space_group": "P-1", "share_of_atoms": 0.667, "formation_energy_eV_per_atom": -1.291, "structure_is_by_analogy": true}, {"formula": "KF", "space_group": "Fm-3m", "share_of_atoms": 0.333, "formation_energy_eV_per_atom": -2.929, "structure_is_from": "the Materials Project"}], "energy_above_that_mixture_meV_per_atom": 65}, "structure": {"cell": {"a": 7.75, "b": 9.436, "c": 6.322}, "sites": [["K", "2a", 0, 0, 0], ["K", "8f", 0.2602, 0.1904, 0.4909], ["Rh", "2b", 0.5, 0, -0.0015], ["O", "4c", 0.3051, 0, 0.1601], ["O", "4e", 0.5, 0.1472, 0.804], ["F", "4d", 0, 0.2179, 0.7486]], "relaxed_in": "r²SCAN", "before_relaxation": {"source": "a calculated one from the Alexandria database", "space_group": "Amm2", "cell": {"a": 7.669, "b": 10.098, "c": 6.4}, "sites": [["K", "2a", 0, 0, 0], ["K", "8f", 0.2599, 0.1881, 0.497], ["Rh", "2b", 0.5, 0, 0.0091], ["O", "4c", 0.3051, 0, 0.1848], ["O", "4e", 0.5, 0.1461, 0.8283], ["F", "4d", 0, 0.2074, 0.7605]]}}, "notes_on_the_results": {"notes": ["No moments survive from a start with parallel spins.", "The band gap is indirect, from a point near k = (0.5, 0, 0.34) to a point near k = (0, 0, 0.32). The least direct gap lies at a point near k = (0, 0, 0.32). Here k is in the reciprocal axes of the conventional cell."]}, "run_times": {"relaxation_and_ground_state": ["The learned potential PET-MAD, first guess at the structure, which DFT may not use (12 atoms): 18 s on 4 vCPUs (Intel Xeon).", "r²SCAN single point, 2 runs (12 atoms): 16 s (160 k-points) and 24 s (48 k-points, spin-polarised) on 4 vCPUs (Intel Xeon).", "r²SCAN relaxation (12 atoms, 48 k-points, 7 steps): 16 s on 4 vCPUs (Intel Xeon).", "r²SCAN single point with band energies, 3 runs (12 atoms, 48 k-points): from 11 s (bands at 22 k-points) to 39 s (bands at 63 k-points) on 4 vCPUs (Intel Xeon), summing to 64 s.", "Together these used 9.2 vCPU-minutes."]}}